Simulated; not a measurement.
{"series": "On fluorides and fluorinated surfaces, GaCl₃ hands one Cl to a metal atom, and leaves with one of the surface's halogen atoms", "what_changes": "the surface", "about": "These values are gathered from the members' own records, and the series may have further members that aren't given here. A pair of members is compared in the methods that have both. The methods disagree on it if two put it in opposite orders, each by more than any stated margin, and it's otherwise too close to tell if one is within that margin. Signs are counted likewise. A percentage is null where the mean size is within the margin. Agreement between methods doesn't show that they're right.", "quantities": [{"quantity": "the barrier from the lowest earlier minimum on the surface to the saddle, in eV", "methods_and_checks": [{"for": ["HfF₄(100)", "InF₃(01-12)", "LaF₃(0001)", "LiF(100)", "MgF₂(110)", "ScF₃(100) at its fivefold site", "ZnF₂(110)", "amorphous AlOF", "amorphous Al₂O₃ with 7.2 F per nm²", "amorphous HfO₂ with 6.7 F per nm²", "fluorinated bixbyite In₂O₃(111), with 3.4 F per nm²", "fluorinated monoclinic HfO₂(-111), with 18.3 F per nm²", "fluorinated monoclinic ZrO₂(-111), with 18.0 F per nm²", "fluorinated wurtzite ZnO(10-10), with 11.9 F per nm²", "fluorinated α-Al₂O₃(0001), with 10.2 F per nm²", "fluorinated α-Al₂O₃(0001), with 15.3 F per nm²", "fluorinated β-Ga₂O₃(010), with 11.6 F per nm²", "α-AlF₃(01-12) at its fivefold site", "α-AlF₃(01-12) at its sixfold site", "α-AlF₃(01-12) with one added AlF₃ unit", "β-ZrF₄(-111)", "β-ZrF₄(100)"], "about": "A model of a step in thermal atomic layer etching. Materials and reagents are varied systematically, so this pair needn't be a known or workable etch. A star marks what is bound to the surface. Each gas is the one written molecule, though some would condense or form dimers, as those of Al and Ga do strongly. Plane-wave PAW DFT on slabs in the DFT code, with no zero-point terms. A learned potential proposed the structures, r²SCAN+rVV10 converged them, and any other method is a single point on those. This sort missed our check against the temperatures at which chlorosilanes begin to exchange Cl for F on fluoride powders, which tests only an order. Over 14 cases, the path's highest point over the free reagent in r²SCAN+rVV10 put 16 of 22 like pairs (73%) in the measured order, where the mark was 75% and chance gives 50%. No other reagent or sort of surface was tested. Si(CH₃)₄, which doesn't react, lay above SiCl₄ on 5 of the 5 fluorides that have both values, where the mark was 5 of 6. No single step's measured barrier was found. RPBE has no dispersion term, so can put a state that dispersion binds, as it does a large adsorbed molecule, far too high. The methods' agreement is therefore also counted without it. On bare oxides alone, it found a lower one in 4 of 7. "}, {"for": ["amorphous SiO₂ with 4.1 F per nm²", "α-cristobalite SiO₂(101) with 4.9 F per nm²"], "about": "A model of a step in thermal atomic layer etching. Materials and reagents are varied systematically, so this pair needn't be a known or workable etch. A star marks what is bound to the surface. Each gas is the one written molecule, though some would condense or form dimers, as those of Al and Ga do strongly. Plane-wave PAW DFT on slabs in the DFT code, with no zero-point terms. A learned potential proposed the structures, r²SCAN+rVV10 converged them, and any other method is a single point on those. This sort missed our check against the temperatures at which chlorosilanes begin to exchange Cl for F on fluoride powders, which tests only an order. Over 14 cases, the path's highest point over the free reagent in r²SCAN+rVV10 put 16 of 22 like pairs (73%) in the measured order, where the mark was 75% and chance gives 50%. No other reagent or sort of surface was tested. Si(CH₃)₄, which doesn't react, lay above SiCl₄ on 5 of the 5 fluorides that have both values, where the mark was 5 of 6. No single step's measured barrier was found. RPBE has no dispersion term, so can put a state that dispersion binds, as it does a large adsorbed molecule, far too high. The methods' agreement is therefore also counted without it. A value “on a cluster” is a hybrid's on the slab, corrected to the named method on a cluster that is cut from it, and so isn't independent of that hybrid's. On bare oxides alone, it found a lower one in 4 of 7. "}], "members": [{"member": "HfF₄(100)", "note": "F* + GaCl₃ → Cl* + GaFCl₂. Ga goes to a terminal F of the same Hf atom. The Ga–F bond is already made at the path's start, and its forming may have a barrier. In r²SCAN+rVV10 this path's own products lie 1.5 eV above the saddle.", "r²SCAN+rVV10": 0.45, "HSE06-D3(BJ)": 0.49, "rev-vdW-DF2": 0.46, "RPBE": 0.54, "ωB97M-V": 0.43}, {"member": "InF₃(01-12)", "note": "F* + GaCl₃ → Cl* + GaFCl₂. Ga goes to a bridging F of the same In atom. The Ga–F bond is already made at the path's start, and its forming may have a barrier. In r²SCAN+rVV10 this path's own products lie 1.1 eV above the saddle. No path was converged up to one of its minima, so a higher saddle may lie there. Its own record lists a doubt.", "r²SCAN+rVV10": 0.74, "HSE06-D3(BJ)": 0.85, "rev-vdW-DF2": 0.76, "RPBE": 1.09, "ωB97M-V": 0.75}, {"member": "LaF₃(0001)", "note": "F* + GaCl₃ → Cl* + GaFCl₂. Ga goes to a bridging F that isn't bonded to that La atom. The Ga–F bond is already made at the path's start, and its forming may have a barrier. In r²SCAN+rVV10 this path's own products lie 0.9 eV above the saddle. In r²SCAN+rVV10 another proposed path, which wasn't followed, has a saddle 0.7 eV lower. Its own record lists a doubt.", "r²SCAN+rVV10": 1.08, "HSE06-D3(BJ)": 1.12, "rev-vdW-DF2": 1.11, "RPBE": 1.23, "ωB97M-V": 1.08}, {"member": "LiF(100)", "note": "F* + GaCl₃ → Cl* + GaFCl₂. Ga goes to a bridging F that isn't bonded to that Li atom. Its path ends far above the lowest product."}, {"member": "MgF₂(110)", "note": "F* + GaCl₃ → Cl* + GaFCl₂. Ga goes to a bridging F that isn't bonded to that Mg atom. Once the gas had left, the ligand moved to another atom. The path rises with no saddle."}, {"member": "ScF₃(100) at its fivefold site", "note": "F* + GaCl₃ → Cl* + GaFCl₂. Ga goes to a terminal F that isn't bonded to that Sc atom. The path rises with no saddle."}, {"member": "ZnF₂(110)", "note": "F* + GaCl₃ → Cl* + GaFCl₂. Ga goes to a bridging F that isn't bonded to that Zn atom. The path rises with no saddle."}, {"member": "amorphous AlOF", "note": "F* + GaCl₃ → Cl* + GaFCl₂. Ga goes to a bridging F of the same Al atom. No path was found."}, {"member": "amorphous Al₂O₃ with 7.2 F per nm²", "note": "F* + GaCl₃ → Cl* + GaFCl₂. Ga goes to a terminal F of the same Al atom. The Ga–F bond is already made at the path's start, and its forming may have a barrier. In r²SCAN+rVV10 this path's own products lie 1.1 eV above the saddle. No path was converged up to one of its minima, so a higher saddle may lie there. In r²SCAN+rVV10 another proposed path, which wasn't followed, has a saddle 0.3 eV lower. It's on the prepared surface, which can rebuild to a lower form. Its own record lists a doubt.", "r²SCAN+rVV10": 1.06, "HSE06-D3(BJ)": 1.1, "rev-vdW-DF2": 0.99, "RPBE": 1.0, "ωB97M-V": 1.04}, {"member": "amorphous HfO₂ with 6.7 F per nm²", "note": "F* + GaCl₃ → Cl* + GaFCl₂. Ga goes to a terminal F of the same Hf atom. The Ga–F bond is already made at the path's start, and its forming may have a barrier. In r²SCAN+rVV10 this path's own products lie 1.6 eV above the saddle. No path was converged up to one of its minima, so a higher saddle may lie there. The whole face can rebuild to a lower form. Its starting surface lies 0.2 eV above its lowest form. Its own record lists a doubt. It counts from the gas bound at another site.", "r²SCAN+rVV10": 0.88, "HSE06-D3(BJ)": 1.1, "rev-vdW-DF2": 0.93, "RPBE": 0.62, "ωB97M-V": 0.98}, {"member": "amorphous SiO₂ with 4.1 F per nm²", "note": "F* + GaCl₃ → Cl* + GaFCl₂. Ga goes to a terminal F of the same Si atom. In r²SCAN+rVV10 this path's own products lie 0.4 eV above the saddle. It's on the prepared surface, which can rebuild to a lower form. Its own record lists a doubt.", "r²SCAN+rVV10": 1.23, "CCSD(T) on a cluster": 1.36, "HSE06-D3(BJ)": 1.28, "rev-vdW-DF2": 1.19, "RPBE": 1.15, "ωB97M-V": 1.28}, {"member": "fluorinated bixbyite In₂O₃(111), with 3.4 F per nm²", "note": "F* + GaCl₃ → Cl* + GaFCl₂. Ga goes to a bridging F that isn't bonded to that In atom. The Ga–F bond is already made at the path's start, and its forming may have a barrier. In r²SCAN+rVV10 this path's own products lie 0.9 eV above the saddle. Its own record lists a doubt.", "HSE06-D3(BJ)": 1.22, "rev-vdW-DF2": 1.32, "RPBE": 1.54, "ωB97M-V": 1.28}, {"member": "fluorinated monoclinic HfO₂(-111), with 18.3 F per nm²", "note": "F* + GaCl₃ → Cl* + GaFCl₂. Ga goes to a bridging F that isn't bonded to that Hf atom. The Ga–F bond is already made at the path's start, and its forming may have a barrier. The path starts after a move of one of the surface's F, whose barrier is unknown. In r²SCAN+rVV10 this path's own products lie 1.1 eV above the saddle. It's on the prepared surface, which can rebuild to a lower form. Its own record lists a doubt.", "r²SCAN+rVV10": 0.71, "HSE06-D3(BJ)": 0.7, "rev-vdW-DF2": 0.73, "RPBE": 0.84, "ωB97M-V": 0.73}, {"member": "fluorinated monoclinic ZrO₂(-111), with 18.0 F per nm²", "note": "F* + GaCl₃ → Cl* + GaFCl₂. Ga goes to a bridging F that isn't bonded to that Zr atom. The Ga–F bond is already made at the path's start, and its forming may have a barrier. The path starts after a move of one of the surface's F, whose barrier is unknown. In r²SCAN+rVV10 this path's own products lie 1.1 eV above the saddle. In r²SCAN+rVV10 another proposed path, which wasn't followed, has a saddle 0.2 eV lower. It's on the prepared surface, which can rebuild to a lower form. Its own record lists a doubt. It counts from the gas bound at another site.", "r²SCAN+rVV10": 0.69, "HSE06-D3(BJ)": 0.78, "rev-vdW-DF2": 0.73, "RPBE": 0.83, "ωB97M-V": 0.73}, {"member": "fluorinated wurtzite ZnO(10-10), with 11.9 F per nm²", "note": "F* + GaCl₃ → Cl* + GaFCl₂. Ga goes to a bridging F that isn't bonded to that Zn atom. The path also pulls the metal atom from its site. In r²SCAN+rVV10 this path's own products lie 1.6 eV above the saddle. No path was converged up to one of its minima, so a higher saddle may lie there. In r²SCAN+rVV10 another proposed path, which wasn't followed, has a saddle 0.5 eV lower. It's on the prepared surface, which can rebuild to a lower form. Its path ends far above the lowest product."}, {"member": "fluorinated α-Al₂O₃(0001), with 10.2 F per nm²", "note": "F* + GaCl₃ → Cl* + GaFCl₂. Ga goes to a terminal F of the same Al atom. The Ga–F bond is already made at the path's start, and its forming may have a barrier. In r²SCAN+rVV10 this path's own products lie 1.5 eV above the saddle. It's on the prepared surface, which can rebuild to a lower form. Its own record lists a doubt.", "r²SCAN+rVV10": 0.26, "HSE06-D3(BJ)": 0.3, "rev-vdW-DF2": 0.3, "RPBE": 0.42, "ωB97M-V": 0.23}, {"member": "fluorinated α-Al₂O₃(0001), with 15.3 F per nm²", "note": "F* + GaCl₃ → Cl* + GaFCl₂. Ga goes to a bridging F of the same Al atom. The path also pulls the metal atom from its site. In r²SCAN+rVV10 this path's own products lie 1.5 eV above the saddle. Its path ends far above the lowest product."}, {"member": "fluorinated β-Ga₂O₃(010), with 11.6 F per nm²", "note": "F* + GaCl₃ → Cl* + GaFCl₂. Ga goes to a terminal F that isn't bonded to that Ga atom. The Ga–F bond is already made at the path's start, and its forming may have a barrier. In r²SCAN+rVV10 this path's own products lie 1.3 eV above the saddle. Once the gas had left, the ligand moved to another atom. It's on the prepared surface, which can rebuild to a lower form.", "r²SCAN+rVV10": 0.76, "HSE06-D3(BJ)": 0.8, "rev-vdW-DF2": 0.75, "RPBE": 0.81, "ωB97M-V": 0.71}, {"member": "α-AlF₃(01-12) at its fivefold site", "note": "F* + GaCl₃ → Cl* + GaFCl₂. Ga goes to a terminal F that isn't bonded to that Al atom. Once the gas had left, the ligand moved to another atom. The path rises with no saddle."}, {"member": "α-AlF₃(01-12) at its sixfold site", "note": "No reliable value was found."}, {"member": "α-AlF₃(01-12) with one added AlF₃ unit", "note": "F* + GaCl₃ → Cl* + GaFCl₂. Ga goes to a terminal F of the same Al atom. The Ga–F bond is already made at the path's start, and its forming may have a barrier. In r²SCAN+rVV10 this path's own products lie 0.6 eV above the saddle. No path was converged up to one of its minima, so a higher saddle may lie there. In r²SCAN+rVV10 another proposed path, which wasn't followed, has a saddle 0.6 eV lower. Its own record lists a doubt. It counts from the gas bound at another site.", "r²SCAN+rVV10": 2.07, "HSE06-D3(BJ)": 2.0, "rev-vdW-DF2": 1.79, "RPBE": 1.24, "ωB97M-V": 2.04}, {"member": "α-cristobalite SiO₂(101) with 4.9 F per nm²", "note": "F* + GaCl₃ → Cl* + GaFCl₂. Ga goes to a terminal F of the same Si atom. The Ga–F bond is already made at the path's start, and its forming may have a barrier. In r²SCAN+rVV10 this path's own products lie 0.2 eV above the saddle.", "r²SCAN+rVV10": 1.23, "CCSD(T) on a cluster": 1.35, "HSE06-D3(BJ)": 1.26, "rev-vdW-DF2": 1.2, "RPBE": 1.32, "ωB97M-V": 1.27}, {"member": "β-ZrF₄(-111)", "note": "F* + GaCl₃ → Cl* + GaFCl₂. Ga goes to a terminal F of the same Zr atom. The Ga–F bond is already made at the path's start, and its forming may have a barrier. In r²SCAN+rVV10 this path's own products lie 1.2 eV above the saddle. Its own record lists a doubt. It counts from the gas bound at another site.", "r²SCAN+rVV10": 0.62, "HSE06-D3(BJ)": 0.72, "rev-vdW-DF2": 0.65, "RPBE": 0.46, "ωB97M-V": 0.66}, {"member": "β-ZrF₄(100)", "note": "F* + GaCl₃ → Cl* + GaFCl₂. Ga goes to a terminal F of the same Zr atom. The Ga–F bond is already made at the path's start, and its forming may have a barrier. In r²SCAN+rVV10 this path's own products lie 1.5 eV above the saddle.", "r²SCAN+rVV10": 0.45, "HSE06-D3(BJ)": 0.53, "rev-vdW-DF2": 0.48, "RPBE": 0.56, "ωB97M-V": 0.48}]}, {"quantity": "the largest rise on the whole way from the reactants to the products, any desorption included, in eV", "methods_and_checks": [{"for": ["HfF₄(100)", "InF₃(01-12)", "LaF₃(0001)", "LiF(100)", "MgF₂(110)", "ScF₃(100) at its fivefold site", "ZnF₂(110)", "amorphous AlOF", "amorphous Al₂O₃ with 7.2 F per nm²", "amorphous HfO₂ with 6.7 F per nm²", "fluorinated bixbyite In₂O₃(111), with 3.4 F per nm²", "fluorinated monoclinic HfO₂(-111), with 18.3 F per nm²", "fluorinated monoclinic ZrO₂(-111), with 18.0 F per nm²", "fluorinated wurtzite ZnO(10-10), with 11.9 F per nm²", "fluorinated α-Al₂O₃(0001), with 10.2 F per nm²", "fluorinated α-Al₂O₃(0001), with 15.3 F per nm²", "fluorinated β-Ga₂O₃(010), with 11.6 F per nm²", "α-AlF₃(01-12) at its fivefold site", "α-AlF₃(01-12) at its sixfold site", "α-AlF₃(01-12) with one added AlF₃ unit", "β-ZrF₄(-111)", "β-ZrF₄(100)"], "about": "A model of a step in thermal atomic layer etching. Materials and reagents are varied systematically, so this pair needn't be a known or workable etch. A star marks what is bound to the surface. Each gas is the one written molecule, though some would condense or form dimers, as those of Al and Ga do strongly. Plane-wave PAW DFT on slabs in the DFT code, with no zero-point terms. A learned potential proposed the structures, r²SCAN+rVV10 converged them, and any other method is a single point on those. This sort missed our check against the temperatures at which chlorosilanes begin to exchange Cl for F on fluoride powders, which tests only an order. Over 14 cases, the path's highest point over the free reagent in r²SCAN+rVV10 put 16 of 22 like pairs (73%) in the measured order, where the mark was 75% and chance gives 50%. No other reagent or sort of surface was tested. Si(CH₃)₄, which doesn't react, lay above SiCl₄ on 5 of the 5 fluorides that have both values, where the mark was 5 of 6. No single step's measured barrier was found. RPBE has no dispersion term, so can put a state that dispersion binds, as it does a large adsorbed molecule, far too high. The methods' agreement is therefore also counted without it. On bare oxides alone, it found a lower one in 4 of 7. "}, {"for": ["amorphous SiO₂ with 4.1 F per nm²", "α-cristobalite SiO₂(101) with 4.9 F per nm²"], "about": "A model of a step in thermal atomic layer etching. Materials and reagents are varied systematically, so this pair needn't be a known or workable etch. A star marks what is bound to the surface. Each gas is the one written molecule, though some would condense or form dimers, as those of Al and Ga do strongly. Plane-wave PAW DFT on slabs in the DFT code, with no zero-point terms. A learned potential proposed the structures, r²SCAN+rVV10 converged them, and any other method is a single point on those. This sort missed our check against the temperatures at which chlorosilanes begin to exchange Cl for F on fluoride powders, which tests only an order. Over 14 cases, the path's highest point over the free reagent in r²SCAN+rVV10 put 16 of 22 like pairs (73%) in the measured order, where the mark was 75% and chance gives 50%. No other reagent or sort of surface was tested. Si(CH₃)₄, which doesn't react, lay above SiCl₄ on 5 of the 5 fluorides that have both values, where the mark was 5 of 6. No single step's measured barrier was found. RPBE has no dispersion term, so can put a state that dispersion binds, as it does a large adsorbed molecule, far too high. The methods' agreement is therefore also counted without it. A value “on a cluster” is a hybrid's on the slab, corrected to the named method on a cluster that is cut from it, and so isn't independent of that hybrid's. On bare oxides alone, it found a lower one in 4 of 7. "}]}, {"quantity": "the saddle's energy from the gas, in eV", "methods_and_checks": [{"for": ["HfF₄(100)", "InF₃(01-12)", "LaF₃(0001)", "LiF(100)", "MgF₂(110)", "ScF₃(100) at its fivefold site", "ZnF₂(110)", "amorphous AlOF", "amorphous Al₂O₃ with 7.2 F per nm²", "amorphous HfO₂ with 6.7 F per nm²", "fluorinated bixbyite In₂O₃(111), with 3.4 F per nm²", "fluorinated monoclinic HfO₂(-111), with 18.3 F per nm²", "fluorinated monoclinic ZrO₂(-111), with 18.0 F per nm²", "fluorinated wurtzite ZnO(10-10), with 11.9 F per nm²", "fluorinated α-Al₂O₃(0001), with 10.2 F per nm²", "fluorinated α-Al₂O₃(0001), with 15.3 F per nm²", "fluorinated β-Ga₂O₃(010), with 11.6 F per nm²", "α-AlF₃(01-12) at its fivefold site", "α-AlF₃(01-12) at its sixfold site", "α-AlF₃(01-12) with one added AlF₃ unit", "β-ZrF₄(-111)", "β-ZrF₄(100)"], "about": "A model of a step in thermal atomic layer etching. Materials and reagents are varied systematically, so this pair needn't be a known or workable etch. A star marks what is bound to the surface. Each gas is the one written molecule, though some would condense or form dimers, as those of Al and Ga do strongly. Plane-wave PAW DFT on slabs in the DFT code, with no zero-point terms. A learned potential proposed the structures, r²SCAN+rVV10 converged them, and any other method is a single point on those. This sort missed our check against the temperatures at which chlorosilanes begin to exchange Cl for F on fluoride powders, which tests only an order. Over 14 cases, the path's highest point over the free reagent in r²SCAN+rVV10 put 16 of 22 like pairs (73%) in the measured order, where the mark was 75% and chance gives 50%. No other reagent or sort of surface was tested. Si(CH₃)₄, which doesn't react, lay above SiCl₄ on 5 of the 5 fluorides that have both values, where the mark was 5 of 6. No single step's measured barrier was found. RPBE has no dispersion term, so can put a state that dispersion binds, as it does a large adsorbed molecule, far too high. The methods' agreement is therefore also counted without it. On bare oxides alone, it found a lower one in 4 of 7. "}, {"for": ["amorphous SiO₂ with 4.1 F per nm²", "α-cristobalite SiO₂(101) with 4.9 F per nm²"], "about": "A model of a step in thermal atomic layer etching. Materials and reagents are varied systematically, so this pair needn't be a known or workable etch. A star marks what is bound to the surface. Each gas is the one written molecule, though some would condense or form dimers, as those of Al and Ga do strongly. Plane-wave PAW DFT on slabs in the DFT code, with no zero-point terms. A learned potential proposed the structures, r²SCAN+rVV10 converged them, and any other method is a single point on those. This sort missed our check against the temperatures at which chlorosilanes begin to exchange Cl for F on fluoride powders, which tests only an order. Over 14 cases, the path's highest point over the free reagent in r²SCAN+rVV10 put 16 of 22 like pairs (73%) in the measured order, where the mark was 75% and chance gives 50%. No other reagent or sort of surface was tested. Si(CH₃)₄, which doesn't react, lay above SiCl₄ on 5 of the 5 fluorides that have both values, where the mark was 5 of 6. No single step's measured barrier was found. RPBE has no dispersion term, so can put a state that dispersion binds, as it does a large adsorbed molecule, far too high. The methods' agreement is therefore also counted without it. A value “on a cluster” is a hybrid's on the slab, corrected to the named method on a cluster that is cut from it, and so isn't independent of that hybrid's. On bare oxides alone, it found a lower one in 4 of 7. "}], "members": [{"member": "HfF₄(100)", "note": "F* + GaCl₃ → Cl* + GaFCl₂. Ga goes to a terminal F of the same Hf atom. The Ga–F bond is already made at the path's start, and its forming may have a barrier. In r²SCAN+rVV10 this path's own products lie 1.5 eV above the saddle.", "r²SCAN+rVV10": -0.92, "HSE06-D3(BJ)": -0.77, "rev-vdW-DF2": -0.52, "RPBE": 0.58, "ωB97M-V": -0.93}, {"member": "InF₃(01-12)", "note": "F* + GaCl₃ → Cl* + GaFCl₂. Ga goes to a bridging F of the same In atom. The Ga–F bond is already made at the path's start, and its forming may have a barrier. In r²SCAN+rVV10 this path's own products lie 1.1 eV above the saddle. No path was converged up to one of its minima, so a higher saddle may lie there. Its own record lists a doubt.", "r²SCAN+rVV10": -1.07, "HSE06-D3(BJ)": -0.85, "rev-vdW-DF2": -0.72, "RPBE": 0.52, "ωB97M-V": -0.97}, {"member": "LaF₃(0001)", "note": "F* + GaCl₃ → Cl* + GaFCl₂. Ga goes to a bridging F that isn't bonded to that La atom. The Ga–F bond is already made at the path's start, and its forming may have a barrier. In r²SCAN+rVV10 this path's own products lie 0.9 eV above the saddle. In r²SCAN+rVV10 another proposed path, which wasn't followed, has a saddle 0.7 eV lower. Its own record lists a doubt.", "r²SCAN+rVV10": -0.68, "HSE06-D3(BJ)": -0.7, "rev-vdW-DF2": -0.3, "RPBE": 0.75, "ωB97M-V": -0.67}, {"member": "LiF(100)", "note": "F* + GaCl₃ → Cl* + GaFCl₂. Ga goes to a bridging F that isn't bonded to that Li atom. Its path ends far above the lowest product."}, {"member": "MgF₂(110)", "note": "F* + GaCl₃ → Cl* + GaFCl₂. Ga goes to a bridging F that isn't bonded to that Mg atom. Once the gas had left, the ligand moved to another atom. The path rises with no saddle."}, {"member": "ScF₃(100) at its fivefold site", "note": "F* + GaCl₃ → Cl* + GaFCl₂. Ga goes to a terminal F that isn't bonded to that Sc atom. The path rises with no saddle."}, {"member": "ZnF₂(110)", "note": "F* + GaCl₃ → Cl* + GaFCl₂. Ga goes to a bridging F that isn't bonded to that Zn atom. The path rises with no saddle."}, {"member": "amorphous AlOF", "note": "F* + GaCl₃ → Cl* + GaFCl₂. Ga goes to a bridging F of the same Al atom. No path was found."}, {"member": "amorphous Al₂O₃ with 7.2 F per nm²", "note": "F* + GaCl₃ → Cl* + GaFCl₂. Ga goes to a terminal F of the same Al atom. The Ga–F bond is already made at the path's start, and its forming may have a barrier. In r²SCAN+rVV10 this path's own products lie 1.1 eV above the saddle. No path was converged up to one of its minima, so a higher saddle may lie there. In r²SCAN+rVV10 another proposed path, which wasn't followed, has a saddle 0.3 eV lower. It's on the prepared surface, which can rebuild to a lower form. Its own record lists a doubt.", "r²SCAN+rVV10": -0.5, "HSE06-D3(BJ)": -0.49, "rev-vdW-DF2": -0.22, "RPBE": 0.59, "ωB97M-V": -0.48}, {"member": "amorphous HfO₂ with 6.7 F per nm²", "note": "F* + GaCl₃ → Cl* + GaFCl₂. Ga goes to a terminal F of the same Hf atom. The Ga–F bond is already made at the path's start, and its forming may have a barrier. In r²SCAN+rVV10 this path's own products lie 1.6 eV above the saddle. No path was converged up to one of its minima, so a higher saddle may lie there. The whole face can rebuild to a lower form. Its starting surface lies 0.2 eV above its lowest form. Its own record lists a doubt.", "r²SCAN+rVV10": -0.97, "HSE06-D3(BJ)": -0.84, "rev-vdW-DF2": -0.49, "RPBE": 0.55, "ωB97M-V": -0.92}, {"member": "amorphous SiO₂ with 4.1 F per nm²", "note": "F* + GaCl₃ → Cl* + GaFCl₂. Ga goes to a terminal F of the same Si atom. In r²SCAN+rVV10 this path's own products lie 0.4 eV above the saddle. It's on the prepared surface, which can rebuild to a lower form. Its own record lists a doubt.", "r²SCAN+rVV10": 0.53, "CCSD(T) on a cluster": 0.72, "HSE06-D3(BJ)": 0.54, "rev-vdW-DF2": 0.66, "RPBE": 1.37, "ωB97M-V": 0.57}, {"member": "fluorinated bixbyite In₂O₃(111), with 3.4 F per nm²", "note": "F* + GaCl₃ → Cl* + GaFCl₂. Ga goes to a bridging F that isn't bonded to that In atom. The Ga–F bond is already made at the path's start, and its forming may have a barrier. In r²SCAN+rVV10 this path's own products lie 0.9 eV above the saddle. Its own record lists a doubt.", "r²SCAN+rVV10": -0.91, "HSE06-D3(BJ)": -1.06, "rev-vdW-DF2": -0.39, "RPBE": 0.82, "ωB97M-V": -0.89}, {"member": "fluorinated monoclinic HfO₂(-111), with 18.3 F per nm²", "note": "F* + GaCl₃ → Cl* + GaFCl₂. Ga goes to a bridging F that isn't bonded to that Hf atom. The Ga–F bond is already made at the path's start, and its forming may have a barrier. The path starts after a move of one of the surface's F, whose barrier is unknown. In r²SCAN+rVV10 this path's own products lie 1.1 eV above the saddle. It's on the prepared surface, which can rebuild to a lower form. Its own record lists a doubt.", "r²SCAN+rVV10": -0.29, "HSE06-D3(BJ)": -0.34, "rev-vdW-DF2": 0.08, "RPBE": 1.24, "ωB97M-V": -0.3}, {"member": "fluorinated monoclinic ZrO₂(-111), with 18.0 F per nm²", "note": "F* + GaCl₃ → Cl* + GaFCl₂. Ga goes to a bridging F that isn't bonded to that Zr atom. The Ga–F bond is already made at the path's start, and its forming may have a barrier. The path starts after a move of one of the surface's F, whose barrier is unknown. In r²SCAN+rVV10 this path's own products lie 1.1 eV above the saddle. In r²SCAN+rVV10 another proposed path, which wasn't followed, has a saddle 0.2 eV lower. It's on the prepared surface, which can rebuild to a lower form. Its own record lists a doubt.", "r²SCAN+rVV10": -0.3, "HSE06-D3(BJ)": -0.36, "rev-vdW-DF2": 0.04, "RPBE": 1.19, "ωB97M-V": -0.29}, {"member": "fluorinated wurtzite ZnO(10-10), with 11.9 F per nm²", "note": "F* + GaCl₃ → Cl* + GaFCl₂. Ga goes to a bridging F that isn't bonded to that Zn atom. The path also pulls the metal atom from its site. In r²SCAN+rVV10 this path's own products lie 1.6 eV above the saddle. No path was converged up to one of its minima, so a higher saddle may lie there. In r²SCAN+rVV10 another proposed path, which wasn't followed, has a saddle 0.5 eV lower. It's on the prepared surface, which can rebuild to a lower form. Its path ends far above the lowest product."}, {"member": "fluorinated α-Al₂O₃(0001), with 10.2 F per nm²", "note": "F* + GaCl₃ → Cl* + GaFCl₂. Ga goes to a terminal F of the same Al atom. The Ga–F bond is already made at the path's start, and its forming may have a barrier. In r²SCAN+rVV10 this path's own products lie 1.5 eV above the saddle. It's on the prepared surface, which can rebuild to a lower form. Its own record lists a doubt.", "r²SCAN+rVV10": -0.9, "HSE06-D3(BJ)": -0.86, "rev-vdW-DF2": -0.6, "RPBE": 0.28, "ωB97M-V": -0.89}, {"member": "fluorinated α-Al₂O₃(0001), with 15.3 F per nm²", "note": "F* + GaCl₃ → Cl* + GaFCl₂. Ga goes to a bridging F of the same Al atom. The path also pulls the metal atom from its site. In r²SCAN+rVV10 this path's own products lie 1.5 eV above the saddle. Its path ends far above the lowest product."}, {"member": "fluorinated β-Ga₂O₃(010), with 11.6 F per nm²", "note": "F* + GaCl₃ → Cl* + GaFCl₂. Ga goes to a terminal F that isn't bonded to that Ga atom. The Ga–F bond is already made at the path's start, and its forming may have a barrier. In r²SCAN+rVV10 this path's own products lie 1.3 eV above the saddle. Once the gas had left, the ligand moved to another atom. It's on the prepared surface, which can rebuild to a lower form.", "r²SCAN+rVV10": -1.24, "HSE06-D3(BJ)": -1.09, "rev-vdW-DF2": -0.82, "RPBE": 0.34, "ωB97M-V": -1.2}, {"member": "α-AlF₃(01-12) at its fivefold site", "note": "F* + GaCl₃ → Cl* + GaFCl₂. Ga goes to a terminal F that isn't bonded to that Al atom. Once the gas had left, the ligand moved to another atom. The path rises with no saddle."}, {"member": "α-AlF₃(01-12) at its sixfold site", "note": "No reliable value was found."}, {"member": "α-AlF₃(01-12) with one added AlF₃ unit", "note": "F* + GaCl₃ → Cl* + GaFCl₂. Ga goes to a terminal F of the same Al atom. The Ga–F bond is already made at the path's start, and its forming may have a barrier. In r²SCAN+rVV10 this path's own products lie 0.6 eV above the saddle. No path was converged up to one of its minima, so a higher saddle may lie there. In r²SCAN+rVV10 another proposed path, which wasn't followed, has a saddle 0.6 eV lower. Its own record lists a doubt.", "r²SCAN+rVV10": 0.05, "HSE06-D3(BJ)": 0.11, "rev-vdW-DF2": 0.23, "RPBE": 0.82, "ωB97M-V": 0.09}, {"member": "α-cristobalite SiO₂(101) with 4.9 F per nm²", "note": "F* + GaCl₃ → Cl* + GaFCl₂. Ga goes to a terminal F of the same Si atom. The Ga–F bond is already made at the path's start, and its forming may have a barrier. In r²SCAN+rVV10 this path's own products lie 0.2 eV above the saddle.", "r²SCAN+rVV10": 0.71, "CCSD(T) on a cluster": 0.89, "HSE06-D3(BJ)": 0.72, "rev-vdW-DF2": 0.83, "RPBE": 1.5, "ωB97M-V": 0.74}, {"member": "β-ZrF₄(-111)", "note": "F* + GaCl₃ → Cl* + GaFCl₂. Ga goes to a terminal F of the same Zr atom. The Ga–F bond is already made at the path's start, and its forming may have a barrier. In r²SCAN+rVV10 this path's own products lie 1.2 eV above the saddle. Its own record lists a doubt.", "r²SCAN+rVV10": -0.56, "HSE06-D3(BJ)": -0.41, "rev-vdW-DF2": -0.14, "RPBE": 0.87, "ωB97M-V": -0.49}, {"member": "β-ZrF₄(100)", "note": "F* + GaCl₃ → Cl* + GaFCl₂. Ga goes to a terminal F of the same Zr atom. The Ga–F bond is already made at the path's start, and its forming may have a barrier. In r²SCAN+rVV10 this path's own products lie 1.5 eV above the saddle.", "r²SCAN+rVV10": -0.86, "HSE06-D3(BJ)": -0.69, "rev-vdW-DF2": -0.45, "RPBE": 0.68, "ωB97M-V": -0.81}], "agreement": {"margin": 0.03, "all methods but RPBE and CCSD(T) on a cluster": {"on_each_member's_sign": {"agree": 13, "disagree": 2}, "on_each_pair's_order": {"agree": 91, "disagree": 8, "too_close_to_tell": 6}}, "all methods": {"on_each_member's_sign": {"agree": 3, "disagree": 12}, "on_each_pair's_order": {"agree": 81, "disagree": 17, "too_close_to_tell": 7}}, "HSE06-D3(BJ) against r²SCAN+rVV10": {"on_each_member's_sign": {"agree": 15, "disagree": 0}, "on_each_pair's_order": {"agree": 93, "disagree": 3, "too_close_to_tell": 9}, "mean_difference": 0.0547, "mean_absolute_difference_as_percent_of_the_mean_size": 13.2, "mean_absolute_difference_in_changes_between_members_as_percent_of_their_mean_size": 18.8}, "rev-vdW-DF2 against r²SCAN+rVV10": {"on_each_member's_sign": {"agree": 13, "disagree": 2}, "on_each_pair's_order": {"agree": 97, "disagree": 3, "too_close_to_tell": 5}, "mean_difference": 0.34, "mean_absolute_difference_as_percent_of_the_mean_size": 48.6, "mean_absolute_difference_in_changes_between_members_as_percent_of_their_mean_size": 21.1}, "ωB97M-V against r²SCAN+rVV10": {"on_each_member's_sign": {"agree": 15, "disagree": 0}, "on_each_pair's_order": {"agree": 97, "disagree": 0, "too_close_to_tell": 8}, "mean_difference": 0.0313, "mean_absolute_difference_as_percent_of_the_mean_size": 4.9, "mean_absolute_difference_in_changes_between_members_as_percent_of_their_mean_size": 5.2}, "RPBE against r²SCAN+rVV10": {"on_each_member's_sign": {"agree": 3, "disagree": 12}, "on_each_pair's_order": {"agree": 85, "disagree": 12, "too_close_to_tell": 8}, "mean_difference": 1.33, "mean_absolute_difference_as_percent_of_the_mean_size": 190.8, "mean_absolute_difference_in_changes_between_members_as_percent_of_their_mean_size": 54.2}, "CCSD(T) on a cluster against r²SCAN+rVV10": {"on_each_member's_sign": {"agree": 2, "disagree": 0}, "on_each_pair's_order": {"agree": 1, "disagree": 0}, "mean_difference": 0.185, "mean_absolute_difference_as_percent_of_the_mean_size": 29.8, "mean_absolute_difference_in_changes_between_members_as_percent_of_their_mean_size": 5.6}}}, {"quantity": "the adsorption energy, in eV", "methods_and_checks": [{"for": ["HfF₄(100)", "InF₃(01-12)", "LaF₃(0001)", "LiF(100)", "MgF₂(110)", "ScF₃(100) at its fivefold site", "ZnF₂(110)", "amorphous AlOF", "amorphous Al₂O₃ with 7.2 F per nm²", "amorphous HfO₂ with 6.7 F per nm²", "fluorinated bixbyite In₂O₃(111), with 3.4 F per nm²", "fluorinated monoclinic HfO₂(-111), with 18.3 F per nm²", "fluorinated monoclinic ZrO₂(-111), with 18.0 F per nm²", "fluorinated wurtzite ZnO(10-10), with 11.9 F per nm²", "fluorinated α-Al₂O₃(0001), with 10.2 F per nm²", "fluorinated α-Al₂O₃(0001), with 15.3 F per nm²", "fluorinated β-Ga₂O₃(010), with 11.6 F per nm²", "α-AlF₃(01-12) at its fivefold site", "α-AlF₃(01-12) at its sixfold site", "α-AlF₃(01-12) with one added AlF₃ unit", "β-ZrF₄(-111)", "β-ZrF₄(100)"], "about": "A model of a step in thermal atomic layer etching. Materials and reagents are varied systematically, so this pair needn't be a known or workable etch. A star marks what is bound to the surface. Each gas is the one written molecule, though some would condense or form dimers, as those of Al and Ga do strongly. Plane-wave PAW DFT on slabs in the DFT code, with no zero-point terms. A learned potential proposed the structures, r²SCAN+rVV10 converged them, and any other method is a single point on those. This sort missed our check against the temperatures at which chlorosilanes begin to exchange Cl for F on fluoride powders, which tests only an order. Over 14 cases, the path's highest point over the free reagent in r²SCAN+rVV10 put 16 of 22 like pairs (73%) in the measured order, where the mark was 75% and chance gives 50%. No other reagent or sort of surface was tested. Si(CH₃)₄, which doesn't react, lay above SiCl₄ on 5 of the 5 fluorides that have both values, where the mark was 5 of 6. No single step's measured barrier was found. RPBE has no dispersion term, so can put a state that dispersion binds, as it does a large adsorbed molecule, far too high. The methods' agreement is therefore also counted without it. On bare oxides alone, it found a lower one in 4 of 7. "}, {"for": ["amorphous SiO₂ with 4.1 F per nm²", "α-cristobalite SiO₂(101) with 4.9 F per nm²"], "about": "A model of a step in thermal atomic layer etching. Materials and reagents are varied systematically, so this pair needn't be a known or workable etch. A star marks what is bound to the surface. Each gas is the one written molecule, though some would condense or form dimers, as those of Al and Ga do strongly. Plane-wave PAW DFT on slabs in the DFT code, with no zero-point terms. A learned potential proposed the structures, r²SCAN+rVV10 converged them, and any other method is a single point on those. This sort missed our check against the temperatures at which chlorosilanes begin to exchange Cl for F on fluoride powders, which tests only an order. Over 14 cases, the path's highest point over the free reagent in r²SCAN+rVV10 put 16 of 22 like pairs (73%) in the measured order, where the mark was 75% and chance gives 50%. No other reagent or sort of surface was tested. Si(CH₃)₄, which doesn't react, lay above SiCl₄ on 5 of the 5 fluorides that have both values, where the mark was 5 of 6. No single step's measured barrier was found. RPBE has no dispersion term, so can put a state that dispersion binds, as it does a large adsorbed molecule, far too high. The methods' agreement is therefore also counted without it. A value “on a cluster” is a hybrid's on the slab, corrected to the named method on a cluster that is cut from it, and so isn't independent of that hybrid's. On bare oxides alone, it found a lower one in 4 of 7. "}], "members": [{"member": "HfF₄(100)", "note": "F* + GaCl₃ → Cl* + GaFCl₂. The gas is bound as an adduct, by its Ga to the surface's F.", "r²SCAN+rVV10": -1.37, "HSE06-D3(BJ)": -1.26, "rev-vdW-DF2": -0.98, "RPBE": 0.05, "ωB97M-V": -1.36}, {"member": "InF₃(01-12)", "note": "F* + GaCl₃ → Cl* + GaFCl₂. The gas is bound as an adduct, by its Ga to the surface's F. Its own record lists a doubt.", "r²SCAN+rVV10": -1.81, "HSE06-D3(BJ)": -1.7, "rev-vdW-DF2": -1.47, "RPBE": -0.57, "ωB97M-V": -1.71}, {"member": "LaF₃(0001)", "note": "F* + GaCl₃ → Cl* + GaFCl₂. The gas is bound as an adduct, by its Ga to the surface's F. Its own record lists a doubt.", "r²SCAN+rVV10": -1.76, "HSE06-D3(BJ)": -1.82, "rev-vdW-DF2": -1.4, "RPBE": -0.47, "ωB97M-V": -1.75}, {"member": "LiF(100)", "note": "F* + GaCl₃ → Cl* + GaFCl₂. The gas is bound as an adduct, by its Ga to the surface's F. Its own record lists a doubt.", "r²SCAN+rVV10": -1.34, "HSE06-D3(BJ)": -1.54, "rev-vdW-DF2": -1.04, "RPBE": -0.35, "ωB97M-V": -1.27}, {"member": "MgF₂(110)", "note": "F* + GaCl₃ → Cl* + GaFCl₂. The gas is bound as an adduct, by its Ga to the surface's F. Once the gas had left, the ligand moved to another atom.", "r²SCAN+rVV10": -1.84, "HSE06-D3(BJ)": -1.76, "rev-vdW-DF2": -1.39, "RPBE": -0.25, "ωB97M-V": -1.77}, {"member": "ScF₃(100) at its fivefold site", "note": "F* + GaCl₃ → Cl* + GaFCl₂. The gas is bound as an adduct, by its Ga to the surface's F.", "r²SCAN+rVV10": -2.21, "HSE06-D3(BJ)": -2.0, "rev-vdW-DF2": -1.65, "RPBE": -0.46}, {"member": "ZnF₂(110)", "note": "F* + GaCl₃ → Cl* + GaFCl₂. The gas is bound as an adduct, by its Ga to the surface's F.", "HSE06-D3(BJ)": -1.91, "rev-vdW-DF2": -1.63, "RPBE": -0.3, "ωB97M-V": -2.04}, {"member": "amorphous AlOF", "note": "F* + GaCl₃ → Cl* + GaFCl₂. The gas is bound as an adduct, by its Ga to the surface's F. Its starting surface lies 0.2 eV above its lowest form. Its own record lists a doubt.", "r²SCAN+rVV10": -1.73, "HSE06-D3(BJ)": -1.7, "rev-vdW-DF2": -1.48, "RPBE": -0.68, "ωB97M-V": -1.71}, {"member": "amorphous Al₂O₃ with 7.2 F per nm²", "note": "F* + GaCl₃ → Cl* + GaFCl₂. The gas is bound as an adduct, by its Ga to the surface's F. It's on the prepared surface, which can rebuild to a lower form. Its own record lists a doubt.", "r²SCAN+rVV10": -1.55, "HSE06-D3(BJ)": -1.59, "rev-vdW-DF2": -1.22, "RPBE": -0.4, "ωB97M-V": -1.52}, {"member": "amorphous HfO₂ with 6.7 F per nm²", "note": "F* + GaCl₃ → Cl* + GaFCl₂. The gas is bound as an adduct, by its Ga to the surface's O. The whole face can rebuild to a lower form. Its starting surface lies 0.2 eV above its lowest form. Its own record lists a doubt.", "r²SCAN+rVV10": -1.85, "HSE06-D3(BJ)": -1.95, "rev-vdW-DF2": -1.42, "RPBE": -0.07, "ωB97M-V": -1.9}, {"member": "amorphous SiO₂ with 4.1 F per nm²", "note": "F* + GaCl₃ → Cl* + GaFCl₂. It's on the prepared surface, which can rebuild to a lower form. Its own record lists a doubt.", "r²SCAN+rVV10": -0.69, "CCSD(T) on a cluster": -0.64, "HSE06-D3(BJ)": -0.75, "rev-vdW-DF2": -0.53, "RPBE": 0.22, "ωB97M-V": -0.71}, {"member": "fluorinated bixbyite In₂O₃(111), with 3.4 F per nm²", "note": "F* + GaCl₃ → Cl* + GaFCl₂. The gas is bound as an adduct, by its Ga to the surface's F. Its own record lists a doubt.", "HSE06-D3(BJ)": -2.28, "rev-vdW-DF2": -1.72, "RPBE": -0.73}, {"member": "fluorinated monoclinic HfO₂(-111), with 18.3 F per nm²", "note": "F* + GaCl₃ → Cl* + GaFCl₂. The gas is bound as an adduct, by its Ga to the surface's F. It's on the prepared surface, which can rebuild to a lower form. Its own record lists a doubt.", "r²SCAN+rVV10": -1.0, "HSE06-D3(BJ)": -1.04, "rev-vdW-DF2": -0.65, "RPBE": 0.41, "ωB97M-V": -1.04}, {"member": "fluorinated monoclinic ZrO₂(-111), with 18.0 F per nm²", "note": "F* + GaCl₃ → Cl* + GaFCl₂. The gas is bound as an adduct, by its Ga to the surface's F. It's on the prepared surface, which can rebuild to a lower form. Its own record lists a doubt.", "r²SCAN+rVV10": -0.99, "HSE06-D3(BJ)": -1.14, "rev-vdW-DF2": -0.69, "RPBE": 0.36, "ωB97M-V": -1.02}, {"member": "fluorinated wurtzite ZnO(10-10), with 11.9 F per nm²", "note": "F* + GaCl₃ → Cl* + GaFCl₂. The gas is bound as an adduct, by its Ga to the surface's O. It's on the prepared surface, which can rebuild to a lower form. Its own record lists a doubt.", "r²SCAN+rVV10": -1.4, "HSE06-D3(BJ)": -1.15, "rev-vdW-DF2": -0.8, "RPBE": 0.72, "ωB97M-V": -1.24}, {"member": "fluorinated α-Al₂O₃(0001), with 10.2 F per nm²", "note": "F* + GaCl₃ → Cl* + GaFCl₂. The gas is bound as an adduct, by its Ga to the surface's F. It's on the prepared surface, which can rebuild to a lower form. Its own record lists a doubt.", "r²SCAN+rVV10": -1.16, "HSE06-D3(BJ)": -1.16, "rev-vdW-DF2": -0.9, "RPBE": -0.14, "ωB97M-V": -1.12}, {"member": "fluorinated α-Al₂O₃(0001), with 15.3 F per nm²", "note": "F* + GaCl₃ → Cl* + GaFCl₂. Its own record lists a doubt.", "r²SCAN+rVV10": -0.39, "HSE06-D3(BJ)": -0.51, "rev-vdW-DF2": -0.32, "RPBE": 0.21, "ωB97M-V": -0.41}, {"member": "fluorinated β-Ga₂O₃(010), with 11.6 F per nm²", "note": "F* + GaCl₃ → Cl* + GaFCl₂. The gas is bound as an adduct, by its Ga to the surface's F. Once the gas had left, the ligand moved to another atom. It's on the prepared surface, which can rebuild to a lower form.", "r²SCAN+rVV10": -2.0, "HSE06-D3(BJ)": -1.88, "rev-vdW-DF2": -1.57, "RPBE": -0.47, "ωB97M-V": -1.91}, {"member": "α-AlF₃(01-12) at its fivefold site", "note": "F* + GaCl₃ → Cl* + GaFCl₂. The gas is bound as an adduct, by its Ga to the surface's F. Once the gas had left, the ligand moved to another atom. Its own record lists a doubt.", "r²SCAN+rVV10": -1.92, "HSE06-D3(BJ)": -1.71, "rev-vdW-DF2": -1.42, "RPBE": -0.12, "ωB97M-V": -1.8}, {"member": "α-AlF₃(01-12) at its sixfold site", "note": "F* + GaCl₃ → Cl* + GaFCl₂. The gas is bound as an adduct, by its Ga to the surface's F.", "HSE06-D3(BJ)": -1.92, "rev-vdW-DF2": -1.62, "RPBE": -0.3, "ωB97M-V": -2.04}, {"member": "α-AlF₃(01-12) with one added AlF₃ unit", "note": "F* + GaCl₃ → Cl* + GaFCl₂. The gas is bound as an adduct, by its Ga to the surface's F. Its own record lists a doubt.", "r²SCAN+rVV10": -2.02, "HSE06-D3(BJ)": -1.88, "rev-vdW-DF2": -1.56, "RPBE": -0.42, "ωB97M-V": -1.94}, {"member": "α-cristobalite SiO₂(101) with 4.9 F per nm²", "note": "F* + GaCl₃ → Cl* + GaFCl₂. The gas is bound as an adduct, by its Ga to the surface's F.", "r²SCAN+rVV10": -0.52, "CCSD(T) on a cluster": -0.47, "HSE06-D3(BJ)": -0.53, "rev-vdW-DF2": -0.37, "RPBE": 0.18, "ωB97M-V": -0.52}, {"member": "β-ZrF₄(-111)", "note": "F* + GaCl₃ → Cl* + GaFCl₂. The gas is bound as an adduct, by its Ga to the surface's F. Its own record lists a doubt.", "r²SCAN+rVV10": -1.18, "HSE06-D3(BJ)": -1.13, "rev-vdW-DF2": -0.79, "RPBE": 0.41, "ωB97M-V": -1.16}, {"member": "β-ZrF₄(100)", "note": "F* + GaCl₃ → Cl* + GaFCl₂. The gas is bound as an adduct, by its Ga to the surface's F.", "r²SCAN+rVV10": -1.31, "HSE06-D3(BJ)": -1.22, "rev-vdW-DF2": -0.93, "RPBE": 0.12}]}, {"quantity": "the reaction energy, in eV", "methods_and_checks": [{"for": ["HfF₄(100)", "InF₃(01-12)", "LaF₃(0001)", "LiF(100)", "MgF₂(110)", "ScF₃(100) at its fivefold site", "ZnF₂(110)", "amorphous AlOF", "amorphous Al₂O₃ with 7.2 F per nm²", "amorphous HfO₂ with 6.7 F per nm²", "fluorinated bixbyite In₂O₃(111), with 3.4 F per nm²", "fluorinated monoclinic HfO₂(-111), with 18.3 F per nm²", "fluorinated monoclinic ZrO₂(-111), with 18.0 F per nm²", "fluorinated wurtzite ZnO(10-10), with 11.9 F per nm²", "fluorinated α-Al₂O₃(0001), with 10.2 F per nm²", "fluorinated α-Al₂O₃(0001), with 15.3 F per nm²", "fluorinated β-Ga₂O₃(010), with 11.6 F per nm²", "α-AlF₃(01-12) at its fivefold site", "α-AlF₃(01-12) at its sixfold site", "α-AlF₃(01-12) with one added AlF₃ unit", "β-ZrF₄(-111)", "β-ZrF₄(100)"], "about": "A model of a step in thermal atomic layer etching. Materials and reagents are varied systematically, so this pair needn't be a known or workable etch. A star marks what is bound to the surface. Each gas is the one written molecule, though some would condense or form dimers, as those of Al and Ga do strongly. Plane-wave PAW DFT on slabs in the DFT code, with no zero-point terms. A learned potential proposed the structures, r²SCAN+rVV10 converged them, and any other method is a single point on those. This sort missed our check against the temperatures at which chlorosilanes begin to exchange Cl for F on fluoride powders, which tests only an order. Over 14 cases, the path's highest point over the free reagent in r²SCAN+rVV10 put 16 of 22 like pairs (73%) in the measured order, where the mark was 75% and chance gives 50%. No other reagent or sort of surface was tested. Si(CH₃)₄, which doesn't react, lay above SiCl₄ on 5 of the 5 fluorides that have both values, where the mark was 5 of 6. No single step's measured barrier was found. RPBE has no dispersion term, so can put a state that dispersion binds, as it does a large adsorbed molecule, far too high. The methods' agreement is therefore also counted without it. On bare oxides alone, it found a lower one in 4 of 7. "}, {"for": ["amorphous SiO₂ with 4.1 F per nm²", "α-cristobalite SiO₂(101) with 4.9 F per nm²"], "about": "A model of a step in thermal atomic layer etching. Materials and reagents are varied systematically, so this pair needn't be a known or workable etch. A star marks what is bound to the surface. Each gas is the one written molecule, though some would condense or form dimers, as those of Al and Ga do strongly. Plane-wave PAW DFT on slabs in the DFT code, with no zero-point terms. A learned potential proposed the structures, r²SCAN+rVV10 converged them, and any other method is a single point on those. This sort missed our check against the temperatures at which chlorosilanes begin to exchange Cl for F on fluoride powders, which tests only an order. Over 14 cases, the path's highest point over the free reagent in r²SCAN+rVV10 put 16 of 22 like pairs (73%) in the measured order, where the mark was 75% and chance gives 50%. No other reagent or sort of surface was tested. Si(CH₃)₄, which doesn't react, lay above SiCl₄ on 5 of the 5 fluorides that have both values, where the mark was 5 of 6. No single step's measured barrier was found. RPBE has no dispersion term, so can put a state that dispersion binds, as it does a large adsorbed molecule, far too high. The methods' agreement is therefore also counted without it. A value “on a cluster” is a hybrid's on the slab, corrected to the named method on a cluster that is cut from it, and so isn't independent of that hybrid's. On bare oxides alone, it found a lower one in 4 of 7. "}], "members": [{"member": "HfF₄(100)", "note": "F* + GaCl₃ → Cl* + GaFCl₂.", "r²SCAN+rVV10": 0.59, "HSE06-D3(BJ)": 0.57, "rev-vdW-DF2": 0.59, "RPBE": 0.69, "ωB97M-V": 0.59}, {"member": "InF₃(01-12)", "note": "F* + GaCl₃ → Cl* + GaFCl₂. Its own record lists a doubt.", "r²SCAN+rVV10": 0.03, "HSE06-D3(BJ)": -0.01, "rev-vdW-DF2": -0.01, "RPBE": 0.12, "ωB97M-V": 0.03}, {"member": "LaF₃(0001)", "note": "F* + GaCl₃ → Cl* + GaFCl₂. Its own record lists a doubt.", "r²SCAN+rVV10": 0.2, "HSE06-D3(BJ)": 0.13, "rev-vdW-DF2": 0.24, "RPBE": 0.39, "ωB97M-V": 0.15}, {"member": "LiF(100)", "note": "F* + GaCl₃ → Cl* + GaFCl₂. The surface after is in the lowest form that was found with the ligand on that atom, and not the path's own. Its own record lists a doubt.", "r²SCAN+rVV10": 0.64, "rev-vdW-DF2": 0.71, "RPBE": 0.78, "HSE06-D3(BJ)": 0.52, "ωB97M-V": 0.62}, {"member": "MgF₂(110)", "note": "F* + GaCl₃ → Cl* + GaFCl₂. Once the gas had left, the ligand moved to another atom. A first search with the ligand held on the reacting atom put it 0.5 eV higher in r²SCAN+rVV10.", "r²SCAN+rVV10": 0.7, "HSE06-D3(BJ)": 0.65, "rev-vdW-DF2": 0.75, "RPBE": 0.85, "ωB97M-V": 0.69}, {"member": "ScF₃(100) at its fivefold site", "note": "F* + GaCl₃ → Cl* + GaFCl₂.", "r²SCAN+rVV10": 0.39, "HSE06-D3(BJ)": 0.47, "rev-vdW-DF2": 0.47, "RPBE": 0.65, "ωB97M-V": 0.35}, {"member": "ZnF₂(110)", "note": "F* + GaCl₃ → Cl* + GaFCl₂.", "r²SCAN+rVV10": 0.1, "HSE06-D3(BJ)": 0.13, "rev-vdW-DF2": 0.05, "RPBE": 0.25, "ωB97M-V": 0.07}, {"member": "amorphous AlOF", "note": "F* + GaCl₃ → Cl* + GaFCl₂. The surfaces before and after are each in the lowest form that was found with the ligand on that atom, and not the path's own. In that form, 1 of the surface's own O has changed site. That state's energy includes this, on which the methods can differ much. Any moves count from a rebuilt surface, 0.21 eV below the prepared one in r²SCAN+rVV10, in which the Al atom has 4 F and 2 O as neighbours. An O and an F have also traded sites about 5 Å from that atom, which gives 0.05 eV of that gain. Its own record lists a doubt.", "r²SCAN+rVV10": 0.63, "rev-vdW-DF2": 0.67, "RPBE": 0.73, "HSE06-D3(BJ)": 0.61, "ωB97M-V": 0.64}, {"member": "amorphous Al₂O₃ with 7.2 F per nm²", "note": "F* + GaCl₃ → Cl* + GaFCl₂. It's on the prepared surface, which can rebuild to a lower form. Its own record lists a doubt.", "r²SCAN+rVV10": 0.58, "HSE06-D3(BJ)": 0.55, "rev-vdW-DF2": 0.58, "RPBE": 0.62, "ωB97M-V": 0.57}, {"member": "amorphous HfO₂ with 6.7 F per nm²", "note": "F* + GaCl₃ → Cl* + GaFCl₂. The whole face can rebuild to a lower form. The surfaces before and after are each in the lowest form that was found with the ligand on that atom, and not the path's own. Any moves count from a rebuilt surface, 0.21 eV below the prepared one in r²SCAN+rVV10, in which the Hf atom has 5 F and 1 O as neighbours. An O and an F beside that atom have traded sites. Its own record lists a doubt.", "r²SCAN+rVV10": 0.55, "rev-vdW-DF2": 0.52, "RPBE": 0.6, "HSE06-D3(BJ)": 0.46, "ωB97M-V": 0.55}, {"member": "amorphous SiO₂ with 4.1 F per nm²", "note": "F* + GaCl₃ → Cl* + GaFCl₂. It's on the prepared surface, which can rebuild to a lower form. Its own record lists a doubt.", "r²SCAN+rVV10": 0.92, "CCSD(T) on a cluster": 0.96, "HSE06-D3(BJ)": 0.89, "rev-vdW-DF2": 0.86, "RPBE": 0.85, "ωB97M-V": 0.91}, {"member": "fluorinated bixbyite In₂O₃(111), with 3.4 F per nm²", "note": "F* + GaCl₃ → Cl* + GaFCl₂. Its own record lists a doubt. ", "r²SCAN+rVV10": -0.04, "HSE06-D3(BJ)": -0.15, "rev-vdW-DF2": -0.02, "RPBE": 0.15, "ωB97M-V": -0.06}, {"member": "fluorinated monoclinic HfO₂(-111), with 18.3 F per nm²", "note": "F* + GaCl₃ → Cl* + GaFCl₂. It's on the prepared surface, which can rebuild to a lower form. Its own record lists a doubt.", "r²SCAN+rVV10": 0.78, "HSE06-D3(BJ)": 0.71, "rev-vdW-DF2": 0.75, "RPBE": 0.89, "ωB97M-V": 0.75}, {"member": "fluorinated monoclinic ZrO₂(-111), with 18.0 F per nm²", "note": "F* + GaCl₃ → Cl* + GaFCl₂. It's on the prepared surface, which can rebuild to a lower form. Its own record lists a doubt.", "r²SCAN+rVV10": 0.75, "HSE06-D3(BJ)": 0.7, "rev-vdW-DF2": 0.74, "RPBE": 0.88, "ωB97M-V": 0.77}, {"member": "fluorinated wurtzite ZnO(10-10), with 11.9 F per nm²", "note": "F* + GaCl₃ → Cl* + GaFCl₂. It's on the prepared surface, which can rebuild to a lower form. The surface after is in the lowest form that was found with the ligand on that atom, and not the path's own. Its own record lists a doubt.", "r²SCAN+rVV10": -0.23, "rev-vdW-DF2": -0.21, "RPBE": -0.04, "HSE06-D3(BJ)": -0.27, "ωB97M-V": -0.21}, {"member": "fluorinated α-Al₂O₃(0001), with 10.2 F per nm²", "note": "F* + GaCl₃ → Cl* + GaFCl₂. It's on the prepared surface, which can rebuild to a lower form. Its own record lists a doubt.", "r²SCAN+rVV10": 0.55, "HSE06-D3(BJ)": 0.51, "rev-vdW-DF2": 0.55, "RPBE": 0.58, "ωB97M-V": 0.54}, {"member": "fluorinated α-Al₂O₃(0001), with 15.3 F per nm²", "note": "F* + GaCl₃ → Cl* + GaFCl₂. The surface after is in the lowest form that was found with the ligand on that atom, and not the path's own. Its own record lists a doubt.", "r²SCAN+rVV10": 1.5, "rev-vdW-DF2": 1.44, "RPBE": 1.62, "HSE06-D3(BJ)": 1.38, "ωB97M-V": 1.43}, {"member": "fluorinated β-Ga₂O₃(010), with 11.6 F per nm²", "note": "F* + GaCl₃ → Cl* + GaFCl₂. It's on the prepared surface, which can rebuild to a lower form. The surface after is in the lowest form that was found with the ligand on that atom, and not the path's own.", "r²SCAN+rVV10": -0.04, "rev-vdW-DF2": -0.04, "RPBE": 0.11, "HSE06-D3(BJ)": -0.1, "ωB97M-V": -0.02}, {"member": "α-AlF₃(01-12) at its fivefold site", "note": "F* + GaCl₃ → Cl* + GaFCl₂. Once the gas had left, the ligand moved to another atom. A first search with the ligand held on the reacting atom put it 0.7 eV higher in r²SCAN+rVV10. Its own record lists a doubt.", "r²SCAN+rVV10": 0.7, "HSE06-D3(BJ)": 0.68, "rev-vdW-DF2": 0.69, "RPBE": 0.75, "ωB97M-V": 0.68}, {"member": "α-AlF₃(01-12) at its sixfold site", "note": "F* + GaCl₃ → Cl* + GaFCl₂.", "r²SCAN+rVV10": 0.7, "HSE06-D3(BJ)": 0.68, "rev-vdW-DF2": 0.69, "RPBE": 0.75, "ωB97M-V": 0.68}, {"member": "α-AlF₃(01-12) with one added AlF₃ unit", "note": "F* + GaCl₃ → Cl* + GaFCl₂. Its own record lists a doubt.", "r²SCAN+rVV10": 0.66, "HSE06-D3(BJ)": 0.65, "rev-vdW-DF2": 0.66, "RPBE": 0.63, "ωB97M-V": 0.65}, {"member": "α-cristobalite SiO₂(101) with 4.9 F per nm²", "note": "F* + GaCl₃ → Cl* + GaFCl₂.", "r²SCAN+rVV10": 0.89, "CCSD(T) on a cluster": 0.92, "HSE06-D3(BJ)": 0.84, "rev-vdW-DF2": 0.82, "RPBE": 0.85, "ωB97M-V": 0.87}, {"member": "β-ZrF₄(-111)", "note": "F* + GaCl₃ → Cl* + GaFCl₂. Its own record lists a doubt.", "r²SCAN+rVV10": 0.62, "HSE06-D3(BJ)": 0.62, "rev-vdW-DF2": 0.63, "RPBE": 0.68, "ωB97M-V": 0.66}, {"member": "β-ZrF₄(100)", "note": "F* + GaCl₃ → Cl* + GaFCl₂.", "r²SCAN+rVV10": 0.61, "HSE06-D3(BJ)": 0.6, "rev-vdW-DF2": 0.62, "RPBE": 0.72, "ωB97M-V": 0.64}], "agreement": {"margin": 0.03, "all methods but RPBE and CCSD(T) on a cluster": {"on_each_member's_sign": {"agree": 21, "disagree": 0, "too_close_to_tell": 3}, "on_each_pair's_order": {"agree": 229, "disagree": 5, "too_close_to_tell": 42}}, "all methods": {"on_each_member's_sign": {"agree": 21, "disagree": 2, "too_close_to_tell": 1}, "on_each_pair's_order": {"agree": 214, "disagree": 14, "too_close_to_tell": 48}}, "HSE06-D3(BJ) against r²SCAN+rVV10": {"on_each_member's_sign": {"agree": 23, "disagree": 0, "too_close_to_tell": 1}, "on_each_pair's_order": {"agree": 241, "disagree": 1, "too_close_to_tell": 34}, "mean_difference": -0.04, "mean_absolute_difference_as_percent_of_the_mean_size": 8.8, "mean_absolute_difference_in_changes_between_members_as_percent_of_their_mean_size": 12.3}, "rev-vdW-DF2 against r²SCAN+rVV10": {"on_each_member's_sign": {"agree": 22, "disagree": 0, "too_close_to_tell": 2}, "on_each_pair's_order": {"agree": 243, "disagree": 0, "too_close_to_tell": 33}, "mean_difference": -0.00125, "mean_absolute_difference_as_percent_of_the_mean_size": 5.3, "mean_absolute_difference_in_changes_between_members_as_percent_of_their_mean_size": 11.2}, "ωB97M-V against r²SCAN+rVV10": {"on_each_member's_sign": {"agree": 22, "disagree": 0, "too_close_to_tell": 2}, "on_each_pair's_order": {"agree": 247, "disagree": 0, "too_close_to_tell": 29}, "mean_difference": -0.00958, "mean_absolute_difference_as_percent_of_the_mean_size": 3.8, "mean_absolute_difference_in_changes_between_members_as_percent_of_their_mean_size": 7.0}, "RPBE against r²SCAN+rVV10": {"on_each_member's_sign": {"agree": 21, "disagree": 2, "too_close_to_tell": 1}, "on_each_pair's_order": {"agree": 230, "disagree": 7, "too_close_to_tell": 39}, "mean_difference": 0.0967, "mean_absolute_difference_as_percent_of_the_mean_size": 19.4, "mean_absolute_difference_in_changes_between_members_as_percent_of_their_mean_size": 22.1}, "CCSD(T) on a cluster against r²SCAN+rVV10": {"on_each_member's_sign": {"agree": 2, "disagree": 0}, "on_each_pair's_order": {"agree": 0, "disagree": 0, "too_close_to_tell": 1}, "mean_difference": 0.035, "mean_absolute_difference_as_percent_of_the_mean_size": 3.9, "mean_absolute_difference_in_changes_between_members_as_percent_of_their_mean_size": 33.3}}}]}